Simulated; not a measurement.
{"formula": "Sr2TiSnO6", "space_group": "Fm-3m", "property": "spin–orbit splittings at the band edges", "method": {"name": "r²SCAN with spin–orbit coupling", "program": "dft", "known_error": "In our tests on 11 semiconductors with no atom heavier than tellurium, r²SCAN's split-off energies were typically 5% under the measured ones (in Carrier and Wei, arXiv:cond-mat/0403409), while its gaps are usually too narrow, and its spin splittings have had only one test against measurement (Sakano et al., arXiv:1205.3005)."}, "notes": ["The bands, and so the gap, were made self-consistent with spin–orbit coupling, with no atom moved.", "The crystal has an inversion, which with time reversal keeps every level twofold, so no band's spins are split.", "The remaining notes are on the crystal's structure and ground state.", "In a wide-gap oxide of Ti, V, Nb, Ta, Mo or W, the gap in r²SCAN is typically 0 to 15% below the measured edge of absorption, by our tests."], "values": {"r²SCAN_gap_without_the_coupling_eV": 3.57, "r²SCAN_gap_with_the_coupling_eV": 3.57, "valence_top_at": "Γ", "conduction_bottom_at": "X", "valence_split_off_energy_eV": 0.018, "valence_spin_splitting_meV": 0, "valence_spin_splitting_coefficient_α_eV_Å": 0, "conduction_spin_splitting_meV": 0, "conduction_spin_splitting_coefficient_α_eV_Å": 0}, "structure": {"cell": {"a": 7.968}, "sites": [["Sr", "8c", 0.25, 0.25, 0.25], ["Ti", "4a", 0, 0, 0], ["Sn", "4b", 0.5, 0.5, 0.5], ["O", "24e", 0.2445, 0, 0]], "relaxed_in": "r²SCAN", "starting_structure": "a calculated one from the Materials Project"}, "ground_state": {"method": "r²SCAN", "program": "dft", "energy_above_hull_meV_per_atom": 16, "magnetic_order": "none"}, "notes_on_the_results": {"notes": ["Without the coupling, the valence edge at Γ is a threefold level. With it, the edge there is fourfold, counting spins, and a twofold level lies 18 meV lower, which is the split-off energy.", "Without the coupling, the conduction edge isn't a threefold level that lies clear of the other bands, so it gets no split-off energy."]}, "run_times": {"this_property": ["r²SCAN+SOC single point with band energies (10 atoms, 4×4×4 k-mesh, with a search for the band edges over many further k-points): 5 s on 16 vCPUs (AMD EPYC)."]}}